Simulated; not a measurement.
{"formula": "Na2BaCaCl6", "space_group": "R3", "property": "effective masses", "method": {"name": "r²SCAN+rVV10 without spin–orbit coupling or phonons, as the bare bands' conductivity masses, averaged over each edge's carriers at 300 K", "program": "The DFT code and BoltzTraP2 26.3.1", "known_error": "We have no test on bands as narrow as its holes', whose masses depend strongly on the functional, and whose real carriers often hop as small polarons, while in our tests the electrons' masses of 12 semiconductors were 8% off HSE06's."}, "notes": ["A carrier's mass is the harmonic mean over directions.", "The distance to the next band is the least at one k-point, among the states within 0.1 eV of the edge.", "The remaining notes are on the crystal's structure and ground state.", "The gap of a halide in r²SCAN+rVV10 is typically 25 to 35% too narrow, by our tests."], "structure": {"cell": {"a": 7.125, "c": 18.88}, "sites": [["Na", "3a", 0, 0, 0], ["Na", "3a", 0, 0, 0.49], ["Ba", "3a", 0, 0, 0.2067], ["Ca", "3a", 0, 0, 0.6916], ["Cl", "9b", 0.0182, 0.352, 0.757], ["Cl", "9b", 0.0228, 0.6145, 0.2602]], "relaxed_in": "r²SCAN+rVV10", "starting_structure": "a calculated one from the Alexandria database"}, "values": {"electron_mass_mₑ": 0.48, "electron_masses_by_direction_mₑ": {"in the ab plane": 0.48, "along c": 0.46}, "electron_density_of_states_mass_mₑ": 0.46, "effective_density_of_conduction_states_at_300_K_per_cm3": 8e+18, "conduction_bottom_at": "Γ", "distance_to_the_next_conduction_band_eV": 0.84, "hole_mass_mₑ": 8.9, "hole_masses_by_direction_mₑ": {"in the ab plane": 12, "along c": 5.8}, "hole_density_of_states_mass_mₑ": 10, "effective_density_of_valence_states_at_300_K_per_cm3": 8.2e+20, "valence_top_at": "Γ", "distance_to_the_next_valence_band_eV": 0.01}, "ground_state": {"method": "r²SCAN+rVV10", "program": "dft", "energy_above_hull_meV_per_atom": 57, "magnetic_order": "none"}, "run_times": {"this_property": ["r²SCAN+rVV10 single point with band energies (10 atoms, 50 k-points, bands at 40 k-points): 22 s on 4 vCPUs (Intel Xeon).", "r²SCAN+rVV10 single point with band energies, 4 runs (10 atoms, 50 k-points): from 14 s (bands at 87 k-points) to 29 s (bands at 218 k-points) on 16 vCPUs (Intel Xeon), summing to 88 s.", "BoltzTraP2, band interpolation and Boltzmann transport (10 atoms, 9 bands, 313 irreducible k-points): 8 s on 4 vCPUs (AMD EPYC).", "Together these used 25 vCPU-minutes."]}}